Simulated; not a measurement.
{"formula": "ScHfZn", "space_group": "I4mm", "property": "Bader charges", "method": {"name": "r²SCAN, with Bader's analysis of the density", "program": "our DFT code", "known_error": "In our tests on over 100 crystals, our DFT code's and VASP's mean charges of an element differed by 0.01 e in the median, and by about 0.3 e at most, in perchlorates, where our DFT code's match a calculation with all the electrons."}, "notes": ["A Bader charge is not an oxidation state: in a salt it's usually smaller, and in an alloy it also counts how the atoms share the space.", "Our own script averages the atoms' charges, and gives any maximum of the density on a bond between two like atoms of a non-metal or metalloid to those atoms.", "Electrons between the atoms, as in an electride, count as an atom's unless the density has a maximum there.", "The values leave out spin–orbit coupling."], "values": {"mean_charges_e": {"Sc": 1.28, "Hf": -0.07, "Zn": -1.2}, "mean_basin_volumes_Å3": {"Sc": 12.9, "Hf": 24.1, "Zn": 22.6}}, "structure": {"cell": {"a": 3.168, "c": 11.871}, "sites": [["Sc", "2a", 0, 0, 0], ["Hf", "2a", 0, 0, 0.3149], ["Zn", "2a", 0, 0, 0.6596]], "relaxed_in": "r²SCAN", "starting_structure": "a calculated one from the Alexandria database"}, "ground_state": {"method": "r²SCAN", "program": "our DFT code", "energy_above_hull_meV_per_atom": 75, "magnetic_order": "none"}, "run_times": {"this_property": ["Our DFT code, r²SCAN single point with Bader charges (3 atoms, 3,888 k-points): 22 s on 4 vCPUs (AMD EPYC)."]}}